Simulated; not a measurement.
{"reaction": "CoI2 + H2 → CoHI + HI", "what": "Exchange of I in cobalt diiodide with H2, in the gas", "about": "Each species is calculated as one uncharged molecule in vacuum, in its lowest form found, whatever its form in a real solid, liquid or vapour. Molecules are chosen to fill series, and some have never been made.", "series": ["Exchange of X in CoX2 with H2, in the gas", "Exchange of I in CoI2 with a co-reactant, in the gas"], "method": {"program": "The DFT code, in Gaussian basis sets, with all electrons and scalar relativity (X2C).", "structures": "Shapes, conformers and spins were searched with the learned potential OrbMol-v2. The lowest few of each spin were then relaxed in PBE0-D3(BJ), which also gave the harmonic vibrations. That used x2c-TZVPPall on C and H, and the energies' basis on other atoms.", "energies": "Single points on those structures, each with a search for lower electronic states, in x2c-TZVPPall (quadruple zeta from K on) with added diffuse functions, and with no counterpoise correction. Open shells are unrestricted, and so is a singlet where that lowers it. Each species has the spin that is lowest in ωB97M-V, which is the main method. ωB97M(2) is a double hybrid. Its second-order term can fail badly for a partly filled d shell, above all in the first row.", "CCSD(T)": "On restricted Hartree–Fock orbitals, in x2c-TZVPPall, plus MP2's change on going to x2c-QZVPPall with added diffuse functions. Hf to Hg instead have cc-pwCVTZ-PP and cc-pwCVQZ-PP, with core potentials. The valence is correlated, with any shells just under it, and the rest is frozen. It isn't extrapolated to a complete basis.", "thermal_terms": "An ideal gas at 1 bar, of rigid rotors with PBE0-D3(BJ)'s unscaled harmonic vibrations. The entropy of modes under about 100 cm⁻¹ is damped by Grimme's formula. Only one conformer counts, so entropies and free energies of floppy molecules are rough. All the methods share these terms, and the spin–orbit shift.", "charges_and_bond_orders": "Intrinsic charges and spin populations come from the DFT code's own form of intrinsic atomic orbitals, and bond orders are Wiberg–Mayer indices in similar orbitals.", "spin_orbit_coupling": "Its shift is that of self-consistent two-component PBE0, in a triple-zeta basis with spin–orbit core potentials on heavy atoms. A light degenerate radical has its first-order lowering instead, and a free F, Cl or Br atom has its hydride's shift plus that lowering (an atom's from the DFT code's built-in PBE atom)."}, "check_against_measurements": "This reaction counts as unchecked, as the check had too few cases like it. On 30 measured exchange enthalpies (nearly all the mean, per ligand, of replacing all of a centre's halides, methyls or hydrides with HF or water), ωB97M-V is off by a mean of 5 kJ/mol (11%), and passes the marks that were set beforehand.", "check_of_the_search": "Of 139 random reactions that were searched again, with 2.5 times the effort and other random starts, 0 of 263 species and 2 of 32 saddles came out over 4 kJ/mol lower. The largest fall in a barrier was 41 kJ/mol (13%). The reaction enthalpies moved by a mean of 0.1 kJ/mol (0.04%). That leaves out 1 whose repeat hadn't ended.", "doubts": ["CoHI has a degenerate ground state, whose spin–orbit lowering (about 11 kJ/mol to first order) is treated only roughly, and may be missed in part or wholly. Every method shares that error.", "Some of these results are doubtful; see the notes after them."], "products_less_reactants": {"enthalpy_at_298_K_kJ_per_mol": {"ωB97M-V": 162.4, "PBE0-D3(BJ)": 165.1, "r²SCAN-D4": 183.9, "ωB97M(2)": 177.5, "CCSD(T)": 165.5}, "agreement": "The 5 values agree on its sign. They span 22 kJ/mol, or 13% of ωB97M-V's.", "its_parts_kJ_per_mol": {"ωB97M-V electronic energy": 166.4, "spin–orbit shift": 0.4, "PBE0-D3(BJ) zero-point energy": -1.7, "heating to 298 K": -2.7}, "PBE0-D3(BJ)_entropy_at_298_K_J_per_mol_K": 43, "ωB97M-V_Gibbs_energy_at_1_bar_kJ_per_mol": {"298 K": 150, "500 K": 140, "700 K": 130}, "D3(BJ)_dispersion's_part_of_PBE0's_value_kJ_per_mol": 3.5}, "barrier": {"path": "One step, in the reactant's spin, in which one molecule of the co-reactant binds to the centre, and passes a hydrogen to the leaving ligand's donor atom. No other mechanism was searched, and one may be faster. Oxidative addition followed by reductive elimination, a common path on a centre with d electrons to spare, wasn't searched.", "search": "It's the lowest found in 16 tries with the learned potential OrbMol-v2, refined in PBE0-D3(BJ). It was followed downhill to both sides in PBE0-D3(BJ) too.", "check_against_measurements": "This kind of step is unchecked, as the check had no such case. A check on 9 measured activation energies (of β-hydride elimination from alkyls of B, Al and Ga, and of the decay of SiH4, Si2H6 and GeH4) missed its marks, as only 5 gave a saddle in PBE0. With ωB97M-V added for such saddles, 9 of the same cases give one, and ωB97M-V is off by a mean of 10 kJ/mol (6.3%), and most on Si2H6, whose saddle lies under its products. Its changes between like molecules are 83% off, and too few are clear for a verdict.", "notes": ["In enthalpy the saddle lies below the separate products, so parting those takes more than this barrier."], "from_the_separate_reactants_to_the_saddle_without_tunnelling": {"enthalpy_at_298_K_kJ_per_mol": {"ωB97M-V": 136.1, "PBE0-D3(BJ)": 133.1, "r²SCAN-D4": 139.2, "ωB97M(2)": 145.7, "CCSD(T)": 137.6}, "agreement": "The 5 values agree on its sign. They span 13 kJ/mol, or 9% of ωB97M-V's.", "its_parts_kJ_per_mol": {"ωB97M-V electronic energy": 140.9, "spin–orbit shift": 0.6, "PBE0-D3(BJ) zero-point energy": 1.3, "heating to 298 K": -6.7}, "PBE0-D3(BJ)_entropy_at_298_K_J_per_mol_K": -77, "ωB97M-V_Gibbs_energy_at_1_bar_kJ_per_mol": {"298 K": 159, "500 K": 175, "700 K": 192}, "D3(BJ)_dispersion's_part_of_PBE0's_value_kJ_per_mol": -3.7}, "saddle_in_PBE0-D3(BJ)": {"imaginary_wavenumber_cm⁻¹": 440, "breaking": [{"bond": "H–H", "length_Å": 1.934, "order": 0.05}, {"bond": "Co–I", "length_Å": 2.86, "order": 0.22}], "forming": [{"bond": "I–H", "length_Å": 1.645, "order": 0.9}, {"bond": "Co–H", "length_Å": 1.583, "order": 0.59}], "moving_hydrogen's_intrinsic_charge_e": 0.09, "centre's_intrinsic_charge_e": 0.98, "atoms_Å": "Co 0.000 0.000 0.000; I 2.221 -1.328 1.217; I -2.039 -1.320 -0.373; H 0.829 1.345 -0.088; H 2.188 0.246 0.739"}}, "rates": {"method": "Transition-state theory for this one path, with no tunnelling or recrossing, for a free precursor molecule in 100 Pa of the co-reactant. It's capped where the step or its reverse would outrun the collisions of hard spheres 5 Å across. Oxidative addition followed by reductive elimination, a common path on a centre with d electrons to spare, wasn't searched. It's the forward rate alone, in the high-pressure limit, so a small molecule at a reactor's pressure can be far slower, and a surface far faster. The rates aren't checked against measurements, and an error of 10 kJ/mol changes one 8-fold at 300 °C. The methods share their entropies, whose error can be tenfold too, and isn't in the spread.", "200 °C": {"log10_of_the_rate_per_s": {"ωB97M-V": -9.1, "PBE0-D3(BJ)": -9.2, "r²SCAN-D4": -11.3, "ωB97M(2)": -10.6, "CCSD(T)": -9.3}, "spread_across_methods_in_powers_of_ten": 2.2, "in_ωB97M-V": {"set_by": "the saddle", "ΔH_kJ_per_mol": 133, "log10_of_the_prefactor_of_exp(−ΔH/RT)_per_s": 5.6}}, "300 °C": {"log10_of_the_rate_per_s": {"ωB97M-V": -6.4, "PBE0-D3(BJ)": -6.2, "r²SCAN-D4": -7.8, "ωB97M(2)": -7.3, "CCSD(T)": -6.6}, "spread_across_methods_in_powers_of_ten": 1.6, "in_ωB97M-V": {"set_by": "the saddle", "ΔH_kJ_per_mol": 132, "log10_of_the_prefactor_of_exp(−ΔH/RT)_per_s": 5.6}}, "400 °C": {"log10_of_the_rate_per_s": {"ωB97M-V": -4.6, "PBE0-D3(BJ)": -4.3, "r²SCAN-D4": -5.3, "ωB97M(2)": -5.3, "CCSD(T)": -4.7}, "spread_across_methods_in_powers_of_ten": 1.0, "in_ωB97M-V": {"set_by": "the saddle", "ΔH_kJ_per_mol": 131, "log10_of_the_prefactor_of_exp(−ΔH/RT)_per_s": 5.6}}}, "species": [{"species": "CoI2", "name": "cobalt diiodide", "formula": "CoI2", "spin": "quartet", "⟨S²⟩_in_ωB97M-V": 3.763, "spins_tried": ["doublet", "quartet"], "starts_relaxed": {"by the learned potential": 14, "by DFT, until clearly higher": 6}, "in_PBE0-D3(BJ)": {"bonds_to_the_centre": [{"ligand": "I", "count": 2, "distances_Å": {"Co–I": 2.408}, "bond_order": 0.79, "relaxed_force_constant_N_per_m": 177, "ligand's_intrinsic_charge_e": -0.49}], "angles_degrees": {"I–Co–I": [180]}, "centre's_charge_e": {"intrinsic": 0.98, "Bader": 0.85}, "centre's_intrinsic_spin_population": 2.7, "dipole_moment_D": 0.0, "highest_filled_level_eV": -7.9, "orbital_gap_eV": 4.06, "zero_point_energy_kJ_per_mol": 3.6, "entropy_at_298_K_J_per_mol_K": 321, "strongest_harmonic_infrared_bands_[cm⁻¹,km/mol]": [[350, 93]], "atoms_Å": "Co 0.000 0.000 0.000; I 2.252 -0.204 0.827; I -2.252 0.204 -0.826"}}, {"species": "H2", "name": "hydrogen", "formula": "H2", "smiles": "[H][H]", "spin": "singlet"}, {"species": "CoHI", "name": "hydridoiodocobalt", "formula": "HCoI", "spin": "quartet", "⟨S²⟩_in_ωB97M-V": 3.758, "spins_tried": ["doublet", "quartet"], "starts_relaxed": {"by the learned potential": 14, "by DFT, until clearly higher": 6}, "in_PBE0-D3(BJ)": {"bonds_to_the_centre": [{"ligand": "H", "count": 1, "distances_Å": {"Co–H": 1.56}, "bond_order": 0.65, "relaxed_force_constant_N_per_m": 204, "ligand's_intrinsic_charge_e": -0.44}, {"ligand": "I", "count": 1, "distances_Å": {"Co–I": 2.475}, "bond_order": 0.56, "relaxed_force_constant_N_per_m": 160, "ligand's_intrinsic_charge_e": -0.63}], "angles_degrees": {"H–Co–I": [180]}, "centre's_charge_e": {"intrinsic": 1.07, "Bader": 0.93}, "centre's_intrinsic_spin_population": 2.96, "dipole_moment_D": 1.49, "highest_filled_level_eV": -7.55, "orbital_gap_eV": 3.59, "zero_point_energy_kJ_per_mol": 14.3, "entropy_at_298_K_J_per_mol_K": 288, "strongest_harmonic_infrared_bands_[cm⁻¹,km/mol]": [[131, 280], [258, 21], [1872, 387]], "atoms_Å": "Co 0.000 0.000 0.000; H -1.123 0.626 0.883; I 1.774 -1.007 -1.402"}}, {"species": "HI", "name": "hydrogen iodide", "formula": "HI", "smiles": "I", "spin": "singlet"}], "notes_on_the_results": {"doubts": ["CoI2 has a degenerate ground state, whose spin–orbit lowering (about 6 kJ/mol to first order) is treated only roughly, and may be missed in part or wholly. Every method shares that error.", "The DFT code warned of the saddle in CCSD(T) (other roots), so that method's value is less sure."]}, "run_times": ["search over shapes, conformers and spins, with the learned potential OrbMol-v2, 4 runs (2 to 3 atoms): 9 to 14 s each on 4 vCPUs (AMD EPYC).", "PBE0-D3(BJ) relaxations and vibrations, in the DFT code, 4 runs (2 to 3 atoms): 3 to 2,510 s each on 4 vCPUs (AMD EPYC).", "single points in four functionals, with PBE0's charges and bond orders, in the DFT code, 5 runs (2 to 5 atoms): 8 to 341 s each on 4 vCPUs (AMD EPYC).", "PBE0 single points without and with spin–orbit coupling, in the DFT code, 5 runs (2 to 5 atoms): 3 to 81 s each on 4 vCPUs (AMD EPYC).", "CCSD(T) in a triple-zeta basis, and MP2 in a quadruple-zeta one, in the DFT code, 3 runs (3 to 5 atoms): 128 to 672 s each on 8 vCPUs (AMD EPYC, Intel Xeon).", "CCSD(T) in a triple-zeta basis, and MP2 in a quadruple-zeta one, in the DFT code, 2 runs (2 atoms): 3 s each on 4 vCPUs (AMD EPYC).", "search for the saddle point, with the learned potential OrbMol-v2 (5 atoms): 67 s on 4 vCPUs (AMD EPYC).", "PBE0-D3(BJ) saddle search and vibrations, in the DFT code (5 atoms): 1,482 s on 4 vCPUs (AMD EPYC)."]}